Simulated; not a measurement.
{"formula": "PdGeRuO6", "space_group": "P4_2nm", "property": "Bader charges", "method": {"name": "r²SCAN, with Bader's analysis of the density", "program": "our DFT code", "known_error": "In our tests on over 100 crystals, our DFT code's and VASP's mean charges of an element differed by 0.01 e in the median, and by about 0.3 e at most, in perchlorates, where our DFT code's match a calculation with all the electrons."}, "notes": ["A Bader charge is not an oxidation state: in a salt it's usually smaller, and in an alloy it also counts how the atoms share the space.", "Our own script averages the atoms' charges, and gives any maximum of the density on a bond between two like atoms of a non-metal or metalloid to those atoms.", "The remaining notes are on the crystal's structure and ground state.", "r²SCAN can choose the wrong magnetic order, or give one to a crystal that really has none."], "caution": "The crystal's structure or ground state is in some doubt; see the notes after the results.", "structure": {"cell": {"a": 4.494, "c": 9.102}, "sites": [["Pd", "2a", 0, 0, 0], ["Ge", "2a", 0, 0, 0.3329], ["Ru", "2a", 0, 0, 0.6648], ["O", "4c", 0.1872, 0.1872, 0.4945], ["O", "4c", 0.1924, 0.1924, 0.1743], ["O", "4c", 0.1997, 0.1997, 0.8313]], "relaxed_in": "r²SCAN", "starting_structure": "a calculated one from the Alexandria database"}, "values": {"mean_charges_e": {"Pd": 1.56, "Ge": 2.55, "Ru": 1.98, "O": -1.02}, "mean_basin_volumes_Å3": {"Pd": 10.8, "Ge": 6.2, "Ru": 10.4, "O": 10.7}}, "ground_state": {"method": "r²SCAN", "program": "our DFT code", "energy_above_hull_meV_per_atom": 26, "magnetic_order": "antiferromagnetic"}, "notes_on_the_results": {"notes": ["The remaining notes are on the crystal's structure and ground state.", "Without a U, the gap in r²SCAN of a compound with moments on an open d shell can be several times too narrow.", "The ground state leaves out spin–orbit coupling, which is strong on Ru, and can change or remove the moments, and with them the order and any gap."]}, "run_times": {"this_property": ["Our DFT code, r²SCAN single point with Bader charges (36 atoms, 108 k-points, spin-polarised): 67 s on 16 vCPUs (AMD EPYC)."]}}